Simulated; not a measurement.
{"formula": "BiAlO3", "space_group": "R3c", "property": "point defect", "of": {"defect": "Sn on Bi's site"}, "method": {"name": "HSE06 supercell at one k-point, with the atoms held where r²SCAN left them after a search in PBEsol, and corrected for its size", "program": "VASP 6.6.1, with our DFT code for the band gap and the permittivities, and pydefect 0.10.1 for the correction", "known_error": "Twenty donors' levels were 0.13 eV from measured ones on average, but the eight deeper than 0.1 eV were 0.3 off and the worst 1.2."}, "notes": ["Charges from +1 to −1 were calculated, in a supercell of 80 atoms whose images lie 10.7 Å apart. There, at one mean-value k-point, away from Γ, VASP relaxed seven defect structures with PBEsol, and then, with r²SCAN, the best at each charge that the defect held. A relaxation stops, often at its first step in the second functional, once it is predicted to gain under 4 meV more in the first or 8 meV in the second, and that gain is counted. One that runs out of steps may have up to 50 meV left. The size correction (after Kumagai and Oba) uses a static permittivity of 30 to 56 by axis.", "Only the nearest neighbours are listed, so longer bonds may be left out.", "In such a compound of Bi, HSE06's gap may be too wide as well as too narrow, and the levels' depths err with it.", "The remaining notes are on the crystal's structure and ground state.", "The measured crystal that matches it was made under high pressure, and may be only metastable at normal pressure.", "A real form can lie above another if it is made at high pressure or temperature. DFT can also misrank two forms, as r²SCAN puts rutile above anatase, and hcp Co above bcc.", "With spin–orbit coupling a gap in r²SCAN is usually too narrow, so it needn't be nearer the real one than the gap without."], "caution": "The crystal's structure or ground state is in some doubt; see the notes after the results.", "values": {"host_band_gap_eV": 4.14, "stable_charges": [1, -1], "transition_levels": [{"charges": "+1/-1", "above_valence_band_eV": 2.32, "below_conduction_band_eV": 1.82}]}, "structure": {"cell": {"a": 5.373, "c": 13.358}, "sites": [["Bi", "6a", 0, 0, 0], ["Al", "6a", 0, 0, 0.2241], ["O", "18b", 0.1352, 0.3445, 0.295]], "relaxed_in": "r²SCAN", "starting_structure": "a measured one from the Crystallography Open Database"}, "ground_state": {"method": "r²SCAN", "program": "our DFT code", "energy_above_hull_meV_per_atom": 53, "magnetic_order": "none"}, "notes_on_the_results": {"notes": ["VASP then ran HSE06 on three of the defect's structures and on the perfect cell, with the atoms held. Those are the states that were stable in r²SCAN or might become so, and the hybrid hasn't tested any other charge. The valence-band top is the perfect cell's highest level, moved by r²SCAN's step from its k-point to the true top, and the gap of 4.1 eV is HSE06's by our DFT code. These values leave out spin–orbit coupling, which narrows the ground state's gap by 0.43 eV.", "As the Fermi level rises through the gap, the defect's charge goes from +1 to −1. (+1/−1) lies 2.32 eV above the valence-band top and 1.82 eV below the conduction-band bottom. It takes more than one electron at once (negative U), and there the charge 0 lies 0.26 eV higher.", "Counting from the valence-band top, the study from r²SCAN's energies, in the same gap, has (+1/−1) at 2.44 eV.", "At a charge of −1, it has 6 O at 2.33 to 2.61 Å, where Bi had 6 O at 2.29 to 2.54 Å. At a charge of +1, it has 6 O at 2.16 Å, where Bi had 6 O at 2.29 to 2.54 Å.", "The remaining notes are on the crystal's structure and ground state.", "Another structure of this formula, one built by analogy with a form of BiGaO₃, in space group Pcca, lies 7 meV per atom below the crystal.", "Without spin–orbit coupling, a wide gap in r²SCAN of an oxide of Bi is typically within about 10% of the measured edge of absorption."]}, "run_times": {"this_property": ["Our DFT code, r²SCAN single point (10 atoms, 108 k-points): 6 s on 4 vCPUs (AMD EPYC).", "Our DFT code, HSE06 single point with band energies (10 atoms, 4×4×4 k-mesh, bands at 1 k-point): 13 s on 16 vCPUs (AMD EPYC).", "Our DFT code, r²SCAN single point with band energies (10 atoms, 196 k-points, bands at 4 k-points): 8 s on 4 vCPUs (AMD EPYC).", "Our DFT code, r²SCAN DFPT Γ-point phonons, permittivity and Born charges with their ground state (10 atoms, 108 k-points, further k-points of its own for the field's response): 13 s on 16 vCPUs (AMD EPYC).", "pydefect, finite-size charge corrections, 8 runs: 2 to 3 s each on 4 vCPUs, summing to 19 s.", "Its runs, timed or not, include those on the perfect crystal, and the semilocal search for the defect's structures."]}}